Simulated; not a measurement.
{"formula": "Cr4WF12", "space_group": "I4/mmm", "property": "refractive index and optical absorption", "method": {"name": "r²SCAN+U by independent particles, moved to HSE06's gap, without excitons, local fields, phonons or spin–orbit coupling", "program": "dft", "known_error": "We have no test on magnets, and in our tests on 54 other crystals with direct gaps over 1.2 eV, it missed the refractive index measured below the gap by 3% on average."}, "notes": ["Spin–orbit coupling, which is left out, may change the gap and this spectrum.", "The onsets share the error of HSE06's gap. In our tests on 44 magnetic insulators of 3d metals, HSE06 missed the measured gap, mostly an edge of absorption, by 0.7 eV on average, and was usually too wide.", "The remaining notes are on the crystal's structure and ground state.", "The gap in r²SCAN+U may be too narrow, but a U on Mo or W can also open a gap in a crystal that is really a metal.", "The magnetic orders were compared without spin–orbit coupling, which is strong on W, and can change which is lowest.", "r²SCAN+U can choose the wrong magnetic order, or give one to a crystal that really has none."], "caution": "Some of these results are doubtful; see the notes after them.", "structure": {"cell": {"a": 8.301, "c": 7.392}, "sites": [["Cr", "8f", 0.25, 0.25, 0.25], ["W", "2a", 0, 0, 0], ["F", "8h", 0.3009, 0.3009, 0], ["F", "16n", 0, 0.2048, 0.165]], "relaxed_in": "r²SCAN+U (U = 1 eV on Cr and 3 eV on W)", "starting_structure": "a calculated one from the Alexandria database"}, "values": {"refractive_index_at_long_wavelengths": 1.53, "electronic_permittivity": 2.33, "refractive_index_at_589_nm": 1.55, "refractive_index_at_589_nm_by_polarisation": {"across c": 1.55, "along c": 1.56}, "birefringence_at_long_wavelengths": 0.018, "birefringence_at_589_nm": 0.012, "abbe_number": null, "onset_of_direct_absorption_at_1_per_μm_eV": 3.72, "onset_above_band_gap_eV": 1.31, "onset_of_direct_absorption_at_10_per_μm_eV": 4.32, "direct_absorption_at_589_nm_per_μm": 0, "efficiency_of_an_ideal_solar_cell_0.5_μm_thick_by_direct_absorption_percent": 0.4}, "ground_state": {"method": "r²SCAN+U", "program": "dft", "energy_above_hull_meV_per_atom": 239, "magnetic_order": "ferromagnetic"}, "notes_on_the_results": {"notes": ["Every transition is moved up by 1.73 eV, which makes the least direct gap 2.78 eV, as in HSE06. The band gap in HSE06 is 2.41 eV, and without a phonon or the flip of a spin nothing is absorbed between the two.", "The transition across r²SCAN+U's least direct gap, at Γ, is forbidden or nearly so: its Kane energy 2|p|²/m is under 0.01 eV. No transition at that point up to 3.0 eV higher has a mean Kane energy of 1 eV.", "Direct absorption that is under 1 per μm, but can still matter in a thick piece, begins at the least direct gap of 2.78 eV.", "Some polarisation reaches 1 per μm at 3.69 eV, and at 4.27 eV all of them do, a spread of 0.58 eV. By axis, it is first reached at 3.69 eV across c and 4.27 eV along c.", "Up to 10 eV, the mean ε₂, smoothed, has peaks of 0.94 at 4.9 eV and 0.48 at 5.8 eV.", "The mean index rises by 0.0203 from 656 to 486 nm, for an Abbe number of 27.1, which doesn't count, since with the flip of a spin the crystal could absorb some of that light across its band gap.", "Sunlight (AM1.5G) offers 7.4 mA/cm² above the band gap of 2.41 eV, of which a film 500 nm thick on a mirror, with no reflection at its front, absorbs 0.2 by direct transitions. With only the radiative loss of a perfect absorber with that gap, a film's efficiency would be 0.4%. That is as uncertain as the absorption near the edge.", "The shift exceeds the gap that it corrects, so the strength of the absorption near the edge is uncertain. Where that absorption is strong, the index is uncertain too, even at long wavelengths. In a magnet one shift for all transitions is crude, and those within an ion's own shell, which colour many such crystals, are missing. If p, d or f levels of W form a band edge, spin–orbit coupling mixes them, which can brighten a weak or forbidden transition, though not one that parity forbids, and can shrink the spread between polarisations.", "The remaining notes are on the crystal's structure and ground state.", "The lowest calculated mixture of competing phases rests on the fitted energy of W, with which that metal's compounds are usually off by 0.1 eV for each of its atoms, and seldom by over 0.3. Alloys and other metal-rich compounds of W are left out in r²SCAN+U, and one of them might lower the mixture.", "The gap depends on the magnetic order: on the k-points of the final runs in r²SCAN+U, an order with opposed spins at +3.1 meV per Cr or W atom has a gap about 0.4 eV wider than the given order's."]}, "run_times": {"this_property": ["HSE06 single point with band energies (17 atoms, 3×3×3 k-mesh, bands at 6 k-points, spin-polarised): 47 s on 16 vCPUs (AMD EPYC).", "r²SCAN+U single point with independent-particle optics, 2 runs (17 atoms, 6×6×6 k-mesh, spin-polarised): 31 s (1 k-point for the optics, 48 empty bands) and 5.3 min (79 empty bands) on 16 vCPUs (AMD EPYC).", "Together these used 1.8 vCPU-hours."]}}